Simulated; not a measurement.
{"formula": "K2AgRuBr6", "space_group": "R-3m", "property": "Bader charges", "method": {"name": "r²SCAN+rVV10, with Bader's analysis of the density", "program": "our DFT code", "known_error": "In our tests on over 100 crystals, our DFT code's and VASP's mean charges of an element differed by 0.01 e in the median, and by about 0.3 e at most, in perchlorates, where our DFT code's match a calculation with all the electrons."}, "notes": ["Sites are numbered by element in the order of the structure's list, and are given only where an element's atoms differ by 0.05 e or more.", "A Bader charge is not an oxidation state: in a salt it's usually smaller, and in an alloy it also counts how the atoms share the space.", "Our own script averages the atoms' charges, and gives any maximum of the density on a bond between two like atoms of a non-metal or metalloid to those atoms.", "The remaining notes are on the crystal's structure and ground state.", "Without a U, the gap in r²SCAN+rVV10 of a compound with moments on an open d shell can be several times too narrow.", "r²SCAN+rVV10 can choose the wrong magnetic order, or give one to a crystal that really has none."], "caution": "The crystal's structure or ground state is in some doubt; see the notes after the results.", "values": {"mean_charges_e": {"K": 0.89, "Ag": 0.56, "Ru": 0.91, "Br": -0.54}, "charges_of_unlike_sites_e": {"Br1": -0.56, "Br2": -0.52}, "mean_basin_volumes_Å3": {"K": 24.1, "Ag": 18.1, "Ru": 14.7, "Br": 35.4}}, "structure": {"cell": {"a": 7.347, "c": 37.728}, "sites": [["K", "6c", 0, 0, 0.1235], ["K", "6c", 0, 0, 0.3005], ["Ag", "6c", 0, 0, 0.4169], ["Ru", "3a", 0, 0, 0], ["Ru", "3b", 0, 0, 0.5], ["Br", "18h", 0.1609, 0.8391, 0.0389], ["Br", "18h", 0.1676, 0.8324, 0.4633]], "relaxed_in": "r²SCAN+rVV10", "starting_structure": "a calculated one from the Alexandria database"}, "ground_state": {"method": "r²SCAN+rVV10", "program": "our DFT code", "energy_above_hull_meV_per_atom": 46, "magnetic_order": "antiferromagnetic", "kind_of_order_is_decided_in_this_method": false}, "notes_on_the_results": {"notes": ["The remaining notes are on the crystal's structure and ground state.", "The magnetic order is undecided, since the lowest states are too close to rank with confidence. The spins lie 7.3 Å or more apart and hardly couple, so they would be paramagnetic at all but the lowest temperatures.", "The gap depends on the order: in r²SCAN+rVV10 and on the same k-points, another state, with a net moment of 1.0 μB per formula unit, has a gap that is 0.14 eV narrower.", "The ground state leaves out spin–orbit coupling, which is strong on Ru, and can change or remove the moments, and with them the order and any gap."]}, "run_times": {"this_property": ["Our DFT code, r²SCAN+rVV10 single point with Bader charges (40 atoms, 32 k-points, spin-polarised): 20 min on 16 vCPUs (Intel Xeon)."]}}